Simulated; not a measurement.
{"formula": "MgScRhO4", "space_group": "Imma", "property": "surface energy and band edges", "of": {"face": "(1 0 1)", "termination": "half a plane of Sc, with Mg at 0.66 Å beneath it as cut"}, "method": {"name": "r²SCAN on a slab, with HSE06 for the band edges that are marked so", "program": "dft", "known_error": "In our tests on ten faces, ionisation energies were on average 0.4 eV off in HSE06 and 0.8 in r²SCAN, and up to 1.1 and 1.7 too low (MgO), and seven faces' affinities 0.3 and 0.4 eV off on average, and up to 0.9 and 1.2; the surface energy is untested."}, "notes": ["The band edges are the crystal's own, and leave out the face's states in the gap.", "The cut leaves half of one plane on each side, and a face that ends in a whole plane can have very different values.", "The cut breaks 9.3 Sc–O (2.09 to 2.13 Å) and 6.2 Mg–O (2.02 Å) bonds per nm², for the two new faces together.", "The slab is bare and stoichiometric. A learned potential (PET-OMat) chose its cut and starting positions, from which r²SCAN relaxed it, with its middle held. A reconstruction may have been missed.", "The remaining notes are on the crystal's structure and ground state.", "In our tests on compounds of Rh, Ir, Pd, Pt or Au with oxygen or a halogen, the gap in r²SCAN was typically 30 to 50% narrower than HSE06's, which may itself be too wide."], "caution": "Some of these results are doubtful; see the notes after them.", "values": {"surface_energy_J_per_m2": 1.89, "ionisation_energy_eV": 3.21, "electron_affinity_eV": 1.83, "ionisation_energy_hse06_eV": 4.12, "electron_affinity_hse06_eV": 1.25, "gap_at_face_eV": 0.89, "filled_surface_states_above_valence_top_eV": 0.36, "empty_surface_states_below_conduction_bottom_eV": 0.13, "tensile_surface_stress_averaged_over_directions_N_per_m": -1.2, "outer_atoms_move_out_from_slab_middle_A": {"Sc": -0.31}}, "structure": {"cell": {"a": 6.171, "b": 6.168, "c": 8.376}, "sites": [["Mg", "4e", 0, 0.25, 0.6334], ["Sc", "4c", 0.25, 0.25, 0.25], ["Rh", "4a", 0, 0, 0], ["O", "8h", 0, 0.0215, 0.2471], ["O", "8i", 0.2249, 0.25, 0.9969]], "relaxed_in": "r²SCAN", "starting_structure": "a calculated one from the Alexandria database", "slab": {"atoms": 140, "thickness_A": 24.8, "surface_cell": {"a": 6.05, "b": 10.61, "gamma": 88.7}}}, "ground_state": {"method": "r²SCAN", "program": "dft", "energy_above_hull_meV_per_atom": 9, "magnetic_order": "none"}, "notes_on_the_results": {"notes": ["Relaxing forms new Mg–O bonds of 2.16 Å in place of severed ones.", "It moves Mg atoms by up to 1.1 Å, so the values are of a face that has rearranged, and may no longer end as it was cut."]}, "run_times": {"this_property": ["The learned potential PET-OMat, first guess at the structure, which DFT may not use (14 atoms): 7 s on 4 vCPUs (AMD EPYC).", "The learned potential PET-OMat, screening and relaxations of candidate slabs, 3 runs (at most 128 atoms): from 2.1 min (1 face) to 8.9 min (12 faces) on 16 vCPUs (AMD EPYC), summing to 14 min.", "r²SCAN single point, 21 runs: from 10 s (28 atoms, 128 k-points) to 6.7 min (140 atoms, 45 k-points, cell with vacuum) on 16 vCPUs, summing to 26 min.", "r²SCAN single point, 3 runs: from 5 s (14 atoms, 96 k-points) to 12 s (28 atoms, 48 k-points) on 4 vCPUs (AMD EPYC), summing to 24 s.", "r²SCAN relaxation in a fixed cell, 6 runs (cell with vacuum): from 32 s (84 atoms, 4 k-points, 5 steps) to 2.2 min (140 atoms, 12 k-points, 5 steps) on 16 vCPUs, summing to 7.9 min.", "r²SCAN single point with band energies, 3 runs (140 atoms, cell with vacuum): from 2.4 min (15 k-points, bands at 14 k-points) to 3.6 min (16 k-points, bands at 16 k-points) on 16 vCPUs (AMD EPYC), summing to 9.0 min.", "r²SCAN single point with band energies, 2 runs (14 atoms, bands at 1 k-point): 3 s (48 k-points) and 4 s (108 k-points) on 4 vCPUs (AMD EPYC).", "HSE06 single point with band energies (14 atoms, 108 k-points, bands at 1 k-point): 17 s on 16 vCPUs (AMD EPYC).", "HSE06 single point, 3 runs (84 atoms, cell with vacuum): from 96 s (4 k-points) to 4.5 min (6 k-points) on 16 vCPUs (AMD EPYC), summing to 8.8 min.", "Together these used 18 vCPU-hours.", "These runs were for 5 cuts of its faces together."]}}